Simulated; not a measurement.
{"formula": "CaPd3", "space_group": "R-3m", "property": "Bader charges", "method": {"name": "r²SCAN, with Bader's analysis of the density", "program": "our DFT code", "known_error": "In our tests on over 100 crystals, our DFT code's and VASP's mean charges of an element differed by 0.01 e in the median, and by about 0.3 e at most, in perchlorates, where our DFT code's match a calculation with all the electrons."}, "notes": ["Sites are numbered by element in the order of the structure's list, and are given only where an element's atoms differ by 0.05 e or more.", "A Bader charge is not an oxidation state: in a salt it's usually smaller, and in an alloy it also counts how the atoms share the space.", "Our own script averages the atoms' charges, and gives any maximum of the density on a bond between two like atoms of a non-metal or metalloid to those atoms.", "Electrons between the atoms, as in an electride, count as an atom's unless the density has a maximum there."], "structure": {"cell": {"a": 5.342, "c": 26.626}, "sites": [["Ca", "3a", 0, 0, 0], ["Ca", "6c", 0, 0, 0.1399], ["Pd", "3b", 0, 0, 0.5], ["Pd", "6c", 0, 0, 0.3328], ["Pd", "18h", 0.1656, 0.8344, 0.2489]], "relaxed_in": "r²SCAN", "starting_structure": "a calculated one from the Open Quantum Materials Database"}, "values": {"mean_charges_e": {"Ca": 1.41, "Pd": -0.47}, "charges_of_unlike_sites_e": {"Ca1": 1.46, "Ca2": 1.39, "Pd1": -0.61, "Pd2": -0.36, "Pd3": -0.49}, "mean_basin_volumes_Å3": {"Ca": 13.5, "Pd": 19.9}}, "ground_state": {"method": "r²SCAN", "program": "our DFT code", "energy_above_hull_meV_per_atom": 0, "magnetic_order": "none"}, "repeats": [{"of": "Bader's analysis", "report": ["The program critic2 divided VASP's r²SCAN density of our DFT code's structure among the atoms by Bader's method.", "Bader charges, in e, as each element's mean: Ca +1.41 and Pd −0.47.", "Where an element's atoms differ, their charges by site are: Ca1 +1.46, Ca2 +1.38, Pd1 −0.59, Pd2 −0.36 and Pd3 −0.48."]}], "run_times": {"this_property": ["Our DFT code, r²SCAN single point with Bader charges (12 atoms, 500 k-points): 32 s on 4 vCPUs (AMD EPYC)."]}}